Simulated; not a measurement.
{"formula": "InSnF3", "space_group": "Cm", "property": "dielectric response", "method": {"name": "r²SCAN perturbation theory for the field, and r²SCAN+rVV10 finite displacements for the vibrations, at 0 K", "program": "dft", "known_error": "In our tests against measurements, in r²SCAN, electronic permittivities of main-group and closed-shell compounds were typically 4% too high (65 crystals), and static ones from 20 to 40 were 16% off (20, mostly measured at room temperature)."}, "notes": ["The indices and the reflectance, at normal incidence, hold well below the gap and above the vibrations, and the polarisability is by Clausius and Mossotti's relation. A single permittivity is a mean over directions, and the single index and the reflectance follow from the mean electronic permittivity. The principal indices are listed lowest first, and the birefringence is their spread.", "Tensors have x along a and y in the plane of a and b, and a Born tensor is that of the atom at its site's listed position, with a row for each direction of the field. An element's sites are numbered in the structure's order.", "The listed frequencies are harmonic, at Γ and transverse, with each degenerate set given once. Stability away from Γ wasn't calculated.", "The static permittivity is for a cell that keeps its shape, so it leaves out any part from a piezoelectric strain.", "The values leave out spin–orbit coupling.", "The remaining notes are on the crystal's structure and ground state.", "The gap of a halide in r²SCAN+rVV10 is typically 25 to 35% too narrow, by our tests."], "structure": {"cell": {"a": 8.89, "b": 4.154, "c": 6.189, "beta": 122.66}, "sites": [["In", "2a", 0, 0, 0], ["Sn", "2a", 0.4859, 0, 0.4767], ["F", "2a", 0.0701, 0, 0.64], ["F", "2a", 0.5484, 0, 0.8588], ["F", "2a", 0.7519, 0, 0.5947]], "relaxed_in": "r²SCAN+rVV10", "starting_structure": "a calculated one, made by putting other elements into a structure from the Materials Project or the Crystallography Open Database and relaxing it with the learned potential PET-OMat"}, "values": {"static_permittivity": 20.1, "electronic_permittivity": 4.31, "ionic_permittivity": 15.8, "refractive_index": 2.08, "principal_refractive_indices": [2.007, 2.101, 2.118], "birefringence": 0.112, "reflectance_below_the_gap": 0.122, "electronic_polarisability_Å3_per_formula_unit": 12.0, "static_permittivity_tensor": [[10.8, 0, -2.7], [0, 37.5, 0], [-2.7, 0, 11.9]], "electronic_permittivity_tensor": [[4.43, 0, -0.15], [0, 4.42, 0], [-0.15, 0, 4.08]], "born_charges_e": [{"site": "In", "mean": 1.98, "tensor": [[1.45, 0, 0.08], [0, 1.93, 0], [-0.15, 0, 2.56]]}, {"site": "Sn", "mean": 3.12, "tensor": [[2.52, 0, -0.4], [0, 3.6, 0], [0.13, 0, 3.26]]}, {"site": "F1", "mean": -1.74, "tensor": [[-0.85, 0, 0.41], [0, -2.79, 0], [0.22, 0, -1.58]]}, {"site": "F2", "mean": -1.72, "tensor": [[-0.95, 0, 1.05], [0, -2.02, 0], [0.72, 0, -2.2]]}, {"site": "F3", "mean": -1.64, "tensor": [[-2.17, 0, -1.15], [0, -0.71, 0], [-0.91, 0, -2.05]]}], "infrared_active_frequencies_cm-1": [59, 69, 99, 119, 124, 185, 203, 217, 254, 345, 350, 400], "permittivity_that_each_adds": [4.32, 1.1, 0.01, 5.85, 0.94, 0.87, 0.85, 0.34, 0.52, 0.02, 0.48, 0.47], "other_optical_frequencies_cm-1": [], "highest_polar_longitudinal_frequency_cm-1": 479}, "ground_state": {"method": "r²SCAN+rVV10", "program": "dft", "energy_above_hull_meV_per_atom": 97, "magnetic_order": "none"}, "notes_on_the_results": {"notes": ["Light that passes straight through the layers has indices of 2.101 and 2.104, which differ by 0.003.", "For a field straight across the layers the static permittivity is 11.9. Of the 15.8 that the ions add to the mean permittivity, 5.85 comes from the vibration at 119 cm⁻¹ (kinetic energy 77% F and 22% In) and 4.32 from that at 59 cm⁻¹ (57% Sn and 38% In). The polar vibrations' mean frequency, weighted by what each adds and taken over inverse squares, is 89 cm⁻¹.", "The lowest optical vibration's kinetic energy is 57% Sn and 38% In, and the highest one's 91% F.", "The remaining notes are on the crystal's structure and ground state.", "The crystal's relaxation began in space group P1 with 5 atoms in the primitive cell, and ended within 0.03 Å of the higher symmetry of space group Cm."]}, "run_times": {"this_property": ["r²SCAN+rVV10 finite-difference Γ-point phonons with their ground state (5 atoms, 168 k-points): 52 s on 16 vCPUs (AMD EPYC).", "r²SCAN DFPT permittivity and Born charges with their ground state (5 atoms, 168 k-points, further k-points of its own for the field's response): 34 s on 4 vCPUs (Intel Xeon Platinum 8488C).", "Together these used 16 vCPU-minutes."]}}